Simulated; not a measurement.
{"formula": "Rb2RhCl6", "space_group": "Fm-3m", "property": "magnetic ground state among collinear orders", "method": {"name": "r²SCAN+rVV10", "program": "dft", "known_error": "On oxides and halides that come out as metals without a U in our tests, it told rightly whether a magnet has a net moment or is an antiferromagnet in 25 of 44, and gave moments to 32 of 38 that have no magnetic order. Its competing phases and elements may have used any of our builds. Put on one zero, their energies agreed within 0.13 meV per atom in nine of ten, but about one magnetic run in fifty ended in another state."}, "notes": ["The moments are spins alone, and a site's is that within a sphere whose radius is about 0.4 of its atom's shortest bond. That holds only a third to three quarters of a 4d or 5d ion's spin.", "Without a U, r²SCAN+rVV10 can turn an insulating oxide or halide with moments into a metal.", "r²SCAN+rVV10 can give a metal moments that are too large, or that the real one lacks, and can choose the wrong order."], "caution": "Some of these results are doubtful; see the notes after them.", "structure": {"cell": {"a": 9.745}, "sites": [["Rb", "8c", 0.25, 0.25, 0.25], ["Rh", "4a", 0, 0, 0], ["Cl", "24e", 0.2385, 0, 0]], "relaxed_in": "r²SCAN+rVV10", "starting_structure": "a calculated one, made by putting other elements into a structure from the Materials Project or the Crystallography Open Database and relaxing it with the learned potential PET-OMat"}, "values": {"magnetic_order": "ferromagnetic", "kind_of_order_is_decided_in_this_method": true, "net_moment_μB_per_formula_unit": 1.0, "magnetisation_T": 0.05, "site_moments_μB": {"Rh": 0.55, "Cl": 0.05}, "spin_polarisation_at_fermi_level_percent": -100, "whole_band_gap_of_the_insulating_spin_eV": 2.02, "list_of_orders": [{"order": "parallel spins", "energy_meV_per_magnetic_atom": 0}, {"order": "spins opposed in 1/4 of the Rh–Rh pairs at 6.89 Å", "energy_meV_per_magnetic_atom": 6.6}, {"order": "spins opposed in half of the Rh–Rh pairs at 6.89 Å", "energy_meV_per_magnetic_atom": 9.0}, {"order": "spins opposed in 2/3 of the Rh–Rh pairs at 6.89 Å", "energy_meV_per_magnetic_atom": 39}]}, "ground_state": {"method": "r²SCAN+rVV10", "program": "dft", "energy_above_hull_meV_per_atom": 0}, "notes_on_the_results": {"notes": ["By their coarse meshes of k-points, the list's energies can be several meV off.", "The polarisation is averaged over about 0.1 eV, and is negative since it favours the minority spin.", "This is the lowest state found from nine collinear starts. The list's distances and energies, per Rh, are from rougher runs with fewer k-points, on the structure relaxed from parallel spins. With the full k-points, and relaxed only where that promised a gain, the best other state of short period (spins opposed in half of the pairs at 6.89 Å) lies 8.7 meV per Rh higher. An order that turns over less often, as with two layers up and two down, or unevenly, as with one spin in four, lies closer to parallel spins, at +6.5 meV per Rh with the full k-points, but isn't counted as the best other state. The list leaves out the state without moments, which lies at +64.", "The Rh ions lie on a symmetry axis and, by a rough count from the net moment, may have their d level partly filled. Uniform strains that split it led to no clearly lower state, but no run started from a Jahn–Teller distortion that alternates from ion to ion. So r²SCAN+rVV10 could have missed a gap that needs such a distortion, or an order of the orbitals or charges.", "It is a half-metal, with its gap in the majority spin.", "The ground state leaves out spin–orbit coupling, which is strong on Rh, and can change or remove the moments, and with them the order and any gap."]}}